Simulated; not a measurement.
{"material": "Ta₅Si₃ on 4H-SiC(0001)", "family": "contacts to silicon carbide", "design": {"semiconductor": "4H-SiC", "face": "(0001)", "contact": "Ta5Si3"}, "name": "Ta₅Si₃ on 4H-SiC(0001)", "semiconductor": "4H-SiC", "semiconductor_face": "(0001)", "contact": "Ta5Si3", "contact_structure": "relaxed from COD 1528331", "contact_space_group": "I4/mcm", "spin": "none, so any magnetic order is left out", "terminating_element": null, "segregated_element": null, "method": "Periodic cells of alternating semiconductor and contact, each with two interfaces and its own orientation of the contact, which takes the strain. The learned potential PET-MAD chose each cell's endings and arrangement. Our DFT code then relaxed all but the semiconductor's middle in r²SCAN (PAW, 480 eV). A barrier joins r²SCAN's Fermi level to the bulk's HSE06 band edges through the electrostatic potential in that middle, with spin–orbit coupling in the valence edge. It is the named face's, and the interface energy is the mean of that face's and the opposite one's. The interface energy is against the bulk semiconductor and the strained contact, whose strain energy is the learned potential's, at the chemical potentials given, which are in the middle of any range that is left free, and against the pure element for any added atoms. That with no reservoir has each cell at the potentials that favour it least, of those that the two crystals allow. A relaxation has settled once its forces are under 0.12 eV/Å and the next step promises under 0.03 eV, or once they are under 0.35 eV/Å and two steps have gained under 0.03 eV.", "check_against_measurements": {"summary": "This method failed its comparison with measurements on such contacts. Against 8 published barriers of cleanly laid or reacted contacts on bare 6H-SiC, it was 0.39 eV off (root mean square), and 0.18 eV too high on average. Seven more, on oxygen-covered 3C-SiC, were 0.71 eV too low. Over all 15, the difference between two contacts was 0.51 eV off, which is worse than the 0.41 eV of predicting none, and had the right sign in only 12 of 23 pairs that differ by 0.2 eV or more. Most compounds, and interface energies, are unchecked. The calculated gaps are 0.11 to 0.14 eV under the measured ones in Hara's thesis (Kyoto University). So these values are this method's, and aren't known to be a real contact's.", "properties": {}}, "notes": ["with one cell, the barrier is that of the arrangement found, and another search could give a different one", "on this polar face the barrier is rough, as the potential's slope in the semiconductor's middle is followed in a straight line to the face", "every interface is clean and at 0 K; the search lets the outer 3 to 4 Å of each crystal mix, which for a reactive metal can take up most or all of the contact, as that may be only 11 Å thick", "the search is short and can miss the lowest arrangement, and the barriers have no image lowering or band bending", "the k-mesh is shifted to leave out the zone's centre, so states at a band's very edge aren't sampled; a negative barrier means that the Fermi level lies in the band, and its size is rough", "VASP supplied the band edges' small steps from the k-mesh to the true extrema, and the spin–orbit shift", "the search could add or remove outer atoms, so the element that meets the contact needn't be the one that usually ends this face"], "electron_barrier_eV": 1.24, "hole_barrier_eV": 1.89, "hse06_band_gap_eV": 3.14, "interface_energy_J_per_m2": 2.68, "interface_energy_with_no_reservoir_J_per_m2": 2.74, "values_are": "means over the cells", "cells_without_a_result": 0, "barrier_standard_error_eV": 0.27, "barrier_standard_error_is": "from the 0.27 eV by which such a contact's cells usually scatter", "chemical_potentials_against_the_elements_eV": {"Si": -0.36, "C": -0.36, "Ta": -0.86}, "cells": [{"contact_face": "(103)", "contact_strains_percent": [-5.8, -6.9], "area_angstrom2": 65.5, "formula": "C72Si97Ta39", "electron_barrier_eV": 1.24, "hole_barrier_eV": 1.89, "interface_energy_J_per_m2": 2.68, "rough_electron_barrier_at_the_opposite_face_eV": 1.49, "k_mesh": [4, 4, 1], "largest_force_eV_per_angstrom": 0.086, "relaxation_settled": true, "thickest_mixed_layer_angstrom": 0.0, "contact_atoms": 63, "contact_atoms_over_3.6_angstrom_from_the_semiconductors": 44, "structure_from_the_learned_potential": {"lattice_angstrom": [[-6.152, 0.0, 0.0], [3.076, -10.655, 0.0], [-2.291, 0.381, 37.508]], "species": ["Ta", "Ta", "Si", "Ta", "Si", "Ta", "Ta", "Si", "Ta", "Ta", "Si", "Ta", "Si", "Ta", "Si", "Ta", "C", "C", "C", "C", "C", "C", "C", "C", "Si", "Si", "Si", "Si", "Si", "Si", "Si", "Si", "C", "C", "C", "C", "C", "C", "C", "C", "Si", "Si", "Si", "Si", "Si", "Si", "Si", "Si", "C", "C", "C", "C", "C", "C", "C", "C", "Si", "Si", "Si", "Si", "Si", "Si", "Si", "Si", "C", "C", "C", "C", "C", "C", "C", "C", "Si", "Si", "Si", "Si", "Si", "Si", "Si", "Si", "C", "C", "C", "C", "C", "C", "C", "C", "Si", "Si", "Si", "Si", "Si", "Si", "Si", "Si", "C", "C", "C", "C", "C", "C", "C", "C", "Si", "Si", "Si", "Si", "Si", "Si", "Si", "Si", "C", "C", "C", "C", "C", "C", "C", "C", "Si", "Si", "Si", "Si", "Si", "Si", "Si", "Si", "C", "C", "C", "C", "C", "C", "C", "C", "Si", "Si", "Si", "Si", "Si", "Si", "Si", "Si", "C", "C", "C", "C", "C", "C", "C", "C", "Si", "Si", "Si", "Si", "Si", "Si", "Si", "Si", "Si", "Ta", "Si", "Ta", "Ta", "Si", "Si", "Ta", "Ta", "Ta", "Si", "Ta", "Si", "Ta", "Si", "Ta", "Ta", "Ta", "Si", "Ta", "Si", "Ta", "Si", "Ta", "Ta", "Ta", "Si", "Ta", "Si", "Ta", "Si", "Ta", "Ta", "Ta", "Si", "Ta", "Si", "Ta", "Si", "Ta", "Ta", "Ta", "Si", "Ta", "Si", "Ta", "Si", "Ta"], "cartesian_positions_angstrom": [[-2.129, -9.502, -14.917], [-4.225, -1.516, -14.614], [1.719, -8.821, -14.461], [-1.12, -5.21, -14.236], [-2.137, -2.915, -14.157], [-1.089, -0.619, -14.054], [-4.277, -4.332, -13.75], [-1.319, -7.545, -13.474], [1.06, -6.921, -13.141], [-0.019, -9.642, -12.674], [-5.273, -0.298, -12.479], [-0.08, -2.624, -12.414], [-2.885, -5.913, -12.252], [-3.112, -8.68, -12.183], [-0.024, -5.047, -11.998], [-3.152, -1.805, -11.982], [-3.06, -0.02, -10.498], [-1.528, -2.638, -10.499], [1.506, -8.024, -10.482], [-3.042, -10.556, -10.418], [-4.628, -2.627, -10.428], [-3.025, -5.409, -10.386], [-1.627, -8.047, -10.359], [-0.001, -5.356, -10.2], [-0.044, -8.896, -9.826], [-3.065, -3.618, -9.848], [-1.483, -0.833, -9.838], [1.561, -6.275, -9.777], [-4.627, -0.835, -9.762], [-0.003, -3.534, -9.761], [-1.541, -6.299, -9.717], [-3.105, -8.866, -9.626], [-3.071, -3.559, -7.934], [-1.534, -0.881, -7.919], [-0.008, -8.89, -7.903], [-4.607, -0.874, -7.88], [1.55, -6.234, -7.876], [-0.002, -3.528, -7.873], [-1.539, -6.236, -7.835], [-3.104, -8.877, -7.781], [-3.067, -1.783, -7.282], [-4.611, -4.443, -7.269], [-1.536, -4.444, -7.257], [-0.0, -1.761, -7.251], [0.008, -7.115, -7.239], [1.511, -9.779, -7.231], [-1.535, -9.764, -7.23], [-3.079, -7.095, -7.197], [1.526, -9.775, -5.342], [0.004, -7.108, -5.345], [-1.538, -4.437, -5.358], [-1.536, -9.767, -5.343], [-3.077, -7.102, -5.32], [-4.612, -4.439, -5.366], [-0.0, -1.769, -5.356], [-3.073, -1.78, -5.374], [-3.081, -8.884, -4.72], [1.536, -6.212, -4.72], [0.001, -3.549, -4.732], [-0.002, -8.88, -4.715], [-1.534, -6.214, -4.721], [-3.075, -3.552, -4.732], [-4.61, -0.89, -4.729], [-1.541, -0.893, -4.725], [-3.076, -8.879, -2.836], [1.538, -6.215, -2.836], [0.0, -3.552, -2.836], [0.0, -8.879, -2.836], [-1.538, -6.215, -2.836], [-3.076, -3.552, -2.836], [-4.614, -0.888, -2.836], [-1.538, -0.888, -2.836], [-1.538, -7.991, -2.205], [-3.076, -5.327, -2.205], [-4.614, -2.664, -2.205], [1.538, -7.991, -2.205], [0.0, -5.327, -2.205], [-1.538, -2.664, -2.205], [-3.076, 0.0, -2.205], [0.0, 0.0, -2.205], [-1.538, -7.991, -0.312], [-3.076, -5.327, -0.312], [-4.614, -2.664, -0.312], [1.538, -7.991, -0.312], [0.0, -5.327, -0.312], [-1.538, -2.664, -0.312], [-3.076, 0.0, -0.312], [0.0, 0.0, -0.312], [-3.076, -8.879, 0.312], [1.538, -6.215, 0.312], [0.0, -3.552, 0.312], [0.0, -8.879, 0.312], [-1.538, -6.215, 0.312], [-3.076, -3.552, 0.312], [-4.614, -0.888, 0.312], [-1.538, -0.888, 0.312], [-3.076, -8.879, 2.199], [1.538, -6.215, 2.199], [0.0, -3.552, 2.199], [0.0, -8.879, 2.199], [-1.538, -6.215, 2.199], [-3.076, -3.552, 2.199], [-4.614, -0.888, 2.199], [-1.538, -0.888, 2.199], [1.538, -9.767, 2.83], [0.0, -7.103, 2.83], [-1.538, -4.44, 2.83], [-1.538, -9.767, 2.83], [-3.076, -7.103, 2.83], [-4.614, -4.44, 2.83], [0.0, -1.776, 2.83], [-3.076, -1.776, 2.83], [1.538, -9.768, 4.725], [-0.002, -7.1, 4.73], [-1.537, -4.437, 4.729], [-1.535, -9.772, 4.719], [-3.08, -7.105, 4.727], [-4.615, -4.432, 4.73], [0.004, -1.77, 4.732], [-3.071, -1.774, 4.739], [-3.07, -8.891, 5.337], [1.537, -6.206, 5.342], [-0.002, -3.54, 5.351], [-0.004, -8.884, 5.34], [-1.547, -6.214, 5.342], [-3.073, -3.552, 5.353], [-4.61, -0.885, 5.362], [-1.531, -0.884, 5.361], [-3.064, -8.9, 7.218], [-0.007, -8.886, 7.226], [-1.557, -6.212, 7.238], [1.533, -6.202, 7.242], [-3.072, -3.556, 7.254], [-0.007, -3.531, 7.25], [-1.522, -0.883, 7.259], [-4.602, -0.885, 7.265], [1.552, -8.012, 7.801], [-0.028, -5.312, 7.825], [-1.551, -7.996, 7.859], [-4.597, -2.66, 7.875], [-3.078, -5.32, 7.886], [-3.054, -0.005, 7.885], [-1.555, -2.643, 7.902], [-6.14, -0.003, 7.925], [1.57, -8.025, 9.644], [-1.563, -7.991, 9.746], [-0.052, -5.299, 9.73], [-4.576, -2.682, 9.773], [-1.572, -2.638, 9.803], [-3.023, -0.014, 9.797], [-6.114, -0.014, 9.852], [-3.09, -5.33, 9.846], [1.468, -6.243, 10.198], [0.008, -8.848, 10.27], [-0.003, -3.518, 10.307], [-1.53, -6.242, 10.421], [-4.551, -0.91, 10.43], [-3.072, -8.885, 10.543], [-3.067, -3.547, 10.539], [-1.482, -0.873, 10.605], [0.933, -7.395, 12.17], [-3.276, -5.668, 12.411], [-0.235, -2.596, 12.429], [-0.265, -9.593, 12.774], [-0.266, -5.041, 12.864], [-3.828, -1.547, 12.793], [-1.384, -7.334, 13.028], [-3.404, -8.742, 13.285], [-1.434, -0.767, 13.505], [-2.32, -3.34, 13.98], [-5.223, -0.108, 14.02], [0.675, -7.034, 14.654], [-4.409, -4.755, 14.61], [-5.444, -2.465, 14.738], [0.969, -9.54, 15.0], [-2.324, -6.166, 15.12], [-1.327, -8.839, 15.471], [-3.451, -0.795, 15.857], [-3.612, -8.149, 15.922], [-0.305, -4.502, 16.259], [-1.365, -2.207, 16.269], [2.804, -10.584, 16.397], [-0.578, -6.934, 16.857], [-3.44, -3.59, 16.796], [1.725, -6.24, 17.251], [0.762, -8.879, 17.657], [-2.147, -5.537, 17.697], [-5.482, -1.916, 17.987], [-1.344, -10.271, 18.09], [-2.41, -7.973, 18.247], [0.936, -4.338, 18.548], [-2.32, -1.02, 18.539], [-1.35, -3.647, 18.991], [-0.374, -6.283, 19.444], [-3.64, -2.957, 19.418], [2.791, -9.982, 19.779], [1.719, -7.689, 19.909], [-3.374, -5.389, 19.995], [-0.561, -1.75, 20.293], [-0.381, -9.086, 20.362], [-4.424, -1.066, 20.76], [0.739, -3.71, 21.149], [-2.128, -0.361, 21.19], [-2.425, -7.397, 21.593], [-1.356, -5.121, 21.646], [-2.404, -2.806, 21.714], [-2.147, -9.81, 22.108], [0.764, -6.521, 22.128]]}, "structure_relaxed_in_r2scan": {"lattice_angstrom": [[-6.152, 0.0, 0.0], [3.076, -10.655, 0.0], [-2.211, 0.405, 37.628]], "species": ["Ta", "Ta", "Si", "Ta", "Si", "Ta", "Ta", "Si", "Ta", "Ta", "Si", "Ta", "Si", "Ta", "Si", "Ta", "C", "C", "C", "C", "C", "C", "C", "C", "Si", "Si", "Si", "Si", "Si", "Si", "Si", "Si", "C", "C", "C", "C", "C", "C", "C", "C", "Si", "Si", "Si", "Si", "Si", "Si", "Si", "Si", "C", "C", "C", "C", "C", "C", "C", "C", "Si", "Si", "Si", "Si", "Si", "Si", "Si", "Si", "C", "C", "C", "C", "C", "C", "C", "C", "Si", "Si", "Si", "Si", "Si", "Si", "Si", "Si", "C", "C", "C", "C", "C", "C", "C", "C", "Si", "Si", "Si", "Si", "Si", "Si", "Si", "Si", "C", "C", "C", "C", "C", "C", "C", "C", "Si", "Si", "Si", "Si", "Si", "Si", "Si", "Si", "C", "C", "C", "C", "C", "C", "C", "C", "Si", "Si", "Si", "Si", "Si", "Si", "Si", "Si", "C", "C", "C", "C", "C", "C", "C", "C", "Si", "Si", "Si", "Si", "Si", "Si", "Si", "Si", "C", "C", "C", "C", "C", "C", "C", "C", "Si", "Si", "Si", "Si", "Si", "Si", "Si", "Si", "Si", "Ta", "Si", "Ta", "Ta", "Si", "Si", "Ta", "Ta", "Ta", "Si", "Ta", "Si", "Ta", "Si", "Ta", "Ta", "Ta", "Si", "Ta", "Si", "Ta", "Si", "Ta", "Ta", "Ta", "Si", "Ta", "Si", "Ta", "Si", "Ta", "Ta", "Ta", "Si", "Ta", "Si", "Ta", "Si", "Ta", "Ta", "Ta", "Si", "Ta", "Si", "Ta", "Si", "Ta"], "cartesian_positions_angstrom": [[-2.181, -9.539, -14.981], [-4.267, -1.558, -14.635], [1.681, -8.856, -14.499], [-1.18, -5.23, -14.209], [-2.188, -2.953, -14.199], [-1.151, -0.673, -14.114], [-4.34, -4.356, -13.825], [-1.399, -7.567, -13.51], [1.01, -6.948, -13.211], [-0.113, -9.694, -12.755], [-5.356, -0.329, -12.472], [-0.184, -2.658, -12.45], [-2.925, -5.895, -12.286], [-3.172, -8.69, -12.209], [0.007, -5.062, -12.014], [-3.161, -1.82, -12.014], [-3.052, -0.017, -10.509], [-1.533, -2.635, -10.521], [1.545, -8.007, -10.432], [-3.037, -10.565, -10.422], [-4.63, -2.622, -10.427], [-3.032, -5.389, -10.414], [-1.601, -8.033, -10.367], [0.016, -5.344, -10.209], [-0.014, -8.884, -9.846], [-3.069, -3.611, -9.841], [-1.485, -0.824, -9.841], [1.576, -6.264, -9.762], [-4.62, -0.83, -9.765], [0.003, -3.531, -9.757], [-1.536, -6.28, -9.732], [-3.074, -8.859, -9.635], [-3.066, -3.553, -7.929], [-1.527, -0.879, -7.921], [0.003, -8.887, -7.908], [-4.601, -0.87, -7.879], [1.56, -6.225, -7.863], [0.003, -3.524, -7.874], [-1.531, -6.228, -7.845], [-3.086, -8.878, -7.79], [-3.061, -1.777, -7.28], [-4.606, -4.439, -7.266], [-1.531, -4.44, -7.257], [0.006, -1.759, -7.252], [0.014, -7.113, -7.247], [1.522, -9.772, -7.237], [-1.523, -9.76, -7.23], [-3.069, -7.095, -7.202], [1.532, -9.774, -5.344], [0.008, -7.11, -5.348], [-1.535, -4.438, -5.358], [-1.53, -9.768, -5.341], [-3.071, -7.103, -5.324], [-4.609, -4.437, -5.363], [0.004, -1.768, -5.356], [-3.069, -1.78, -5.372], [-3.075, -8.882, -4.722], [1.541, -6.213, -4.723], [0.004, -3.547, -4.732], [0.003, -8.88, -4.718], [-1.53, -6.214, -4.723], [-3.072, -3.551, -4.731], [-4.606, -0.888, -4.728], [-1.538, -0.89, -4.725], [-3.076, -8.879, -2.836], [1.538, -6.215, -2.836], [0.0, -3.552, -2.836], [0.0, -8.879, -2.836], [-1.538, -6.215, -2.836], [-3.076, -3.552, -2.836], [-4.614, -0.888, -2.836], [-1.538, -0.888, -2.836], [-1.538, -7.991, -2.205], [-3.076, -5.327, -2.205], [-4.614, -2.664, -2.205], [1.538, -7.991, -2.205], [0.0, -5.327, -2.205], [-1.538, -2.664, -2.205], [-3.076, 0.0, -2.205], [0.0, 0.0, -2.205], [-1.538, -7.991, -0.312], [-3.076, -5.327, -0.312], [-4.614, -2.664, -0.312], [1.538, -7.991, -0.312], [0.0, -5.327, -0.312], [-1.538, -2.664, -0.312], [-3.076, 0.0, -0.312], [0.0, 0.0, -0.312], [-3.076, -8.879, 0.312], [1.538, -6.215, 0.312], [0.0, -3.552, 0.312], [0.0, -8.879, 0.312], [-1.538, -6.215, 0.312], [-3.076, -3.552, 0.312], [-4.614, -0.888, 0.312], [-1.538, -0.888, 0.312], [-3.076, -8.879, 2.199], [1.538, -6.215, 2.199], [0.0, -3.552, 2.199], [0.0, -8.879, 2.199], [-1.538, -6.215, 2.199], [-3.076, -3.552, 2.199], [-4.614, -0.888, 2.199], [-1.538, -0.888, 2.199], [1.538, -9.767, 2.83], [0.0, -7.103, 2.83], [-1.538, -4.44, 2.83], [-1.538, -9.767, 2.83], [-3.076, -7.103, 2.83], [-4.614, -4.44, 2.83], [0.0, -1.776, 2.83], [-3.076, -1.776, 2.83], [1.531, -9.774, 4.722], [-0.009, -7.105, 4.728], [-1.544, -4.441, 4.725], [-1.544, -9.776, 4.715], [-3.086, -7.11, 4.724], [-4.622, -4.437, 4.727], [-0.004, -1.776, 4.723], [-3.078, -1.779, 4.732], [-3.079, -8.894, 5.341], [1.531, -6.211, 5.339], [-0.012, -3.543, 5.35], [-0.012, -8.888, 5.34], [-1.553, -6.217, 5.339], [-3.08, -3.554, 5.351], [-4.62, -0.89, 5.355], [-1.538, -0.89, 5.359], [-3.078, -8.9, 7.222], [-0.021, -8.89, 7.22], [-1.565, -6.217, 7.232], [1.522, -6.21, 7.237], [-3.084, -3.559, 7.248], [-0.022, -3.536, 7.247], [-1.534, -0.889, 7.25], [-4.62, -0.892, 7.245], [1.532, -8.016, 7.808], [-0.037, -5.313, 7.821], [-1.562, -7.998, 7.861], [-4.615, -2.663, 7.869], [-3.09, -5.325, 7.869], [-3.074, -0.014, 7.868], [-1.57, -2.646, 7.908], [-6.152, -0.008, 7.922], [1.539, -8.024, 9.657], [-1.569, -7.985, 9.746], [-0.057, -5.303, 9.724], [-4.607, -2.675, 9.757], [-1.592, -2.644, 9.815], [-3.05, -0.025, 9.758], [-6.131, -0.002, 9.841], [-3.105, -5.338, 9.831], [1.46, -6.243, 10.204], [-0.013, -8.879, 10.296], [-0.019, -3.52, 10.333], [-1.543, -6.242, 10.4], [-4.576, -0.905, 10.43], [-3.091, -8.872, 10.541], [-3.109, -3.549, 10.529], [-1.513, -0.846, 10.596], [0.954, -7.385, 12.196], [-3.295, -5.644, 12.434], [-0.206, -2.595, 12.462], [-0.221, -9.566, 12.807], [-0.234, -5.021, 12.941], [-3.799, -1.563, 12.803], [-1.351, -7.298, 12.994], [-3.36, -8.708, 13.261], [-1.403, -0.758, 13.513], [-2.262, -3.294, 14.072], [-5.196, -0.083, 14.03], [0.724, -7.01, 14.676], [-4.382, -4.706, 14.611], [-5.427, -2.432, 14.79], [1.021, -9.534, 15.018], [-2.291, -6.119, 15.116], [-1.28, -8.821, 15.482], [-3.414, -0.79, 15.895], [-3.563, -8.127, 15.944], [-0.262, -4.481, 16.299], [-1.317, -2.187, 16.36], [2.847, -10.56, 16.447], [-0.541, -6.937, 16.889], [-3.42, -3.572, 16.813], [1.761, -6.235, 17.285], [0.814, -8.884, 17.718], [-2.114, -5.53, 17.733], [-5.445, -1.904, 18.066], [-1.312, -10.264, 18.128], [-2.379, -7.973, 18.287], [0.971, -4.345, 18.605], [-2.282, -1.004, 18.585], [-1.315, -3.645, 19.026], [-0.346, -6.297, 19.516], [-3.594, -2.957, 19.482], [2.825, -9.991, 19.84], [1.757, -7.697, 19.965], [-3.333, -5.4, 20.04], [-0.532, -1.774, 20.37], [-0.36, -9.084, 20.396], [-4.395, -1.076, 20.821], [0.776, -3.74, 21.242], [-2.103, -0.366, 21.255], [-2.402, -7.419, 21.658], [-1.347, -5.146, 21.72], [-2.374, -2.82, 21.81], [-2.116, -9.826, 22.169], [0.796, -6.52, 22.174]]}}], "notes_on_the_results": {"notes": ["the search could add or remove atoms at the chemical potentials given, as if from a reservoir, and the interface energy includes what that gained; had the two crystals been their only source, with pure elements left over, the same cells would give 2.74 J/m², or less if those elements reacted in turn"]}, "run_times": ["structure search with the learned potential PET-MAD (208 atoms): 1,244 s on 16 vCPUs (AMD EPYC).", "r²SCAN relaxation in our DFT code (208 atoms): 185 s on 16 vCPUs (AMD EPYC).", "r²SCAN single point in our DFT code (208 atoms): 1,250 s on 16 vCPUs (AMD EPYC)."]}